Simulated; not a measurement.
{"formula": "MgRhTeO6", "space_group": "P-31c", "property": "magnetocrystalline anisotropy and orbital moments", "method": {"name": "r²SCAN with spin–orbit coupling, by second variation with a local stand-in for r²SCAN's exchange–correlation kernel in the spins' response", "program": "dft", "known_error": "On 20 ferromagnetic metals in our tests, given their measured structures and orders, it had the measured easy direction for 15 and the anisotropy constant within a factor of two for 10, but another order can reverse its sign."}, "notes": ["These values belong to the calculated collinear order, which may well not be the real one, and another order would have others.", "The finest k-mesh has 1,960 points, with 116 empty bands and a smearing of 0.1 eV.", "The remaining notes are on the crystal's structure and ground state.", "Without a U, r²SCAN can turn an insulating oxide or halide with moments into a metal.", "The magnetic orders were compared without spin–orbit coupling, which is strong on Rh, and can change which is lowest.", "r²SCAN can give a metal moments that are too large, or that the real one lacks, and can choose the wrong order."], "structure": {"cell": {"a": 5.1, "c": 8.914}, "sites": [["Mg", "2b", 0, 0, 0], ["Rh", "2c", "1/3", "2/3", 0.25], ["Te", "2d", "2/3", "1/3", 0.25], ["O", "12i", 0.0068, 0.3519, 0.6329]], "relaxed_in": "r²SCAN", "starting_structure": "a calculated one from the Alexandria database"}, "values": {"anisotropy_constant_MJ_per_m3": null}, "ground_state": {"method": "r²SCAN", "program": "dft", "energy_above_hull_meV_per_atom": 57, "magnetic_order": "ferromagnetic"}, "notes_on_the_results": {"notes": ["None of the figures below is given as a value, since it is an oxide or a halide that comes out as a metal, which is often false and then spoils the anisotropy.", "Spin–orbit coupling is added to the collinear state by second variation. In r²SCAN the spin moments within atomic spheres are Rh 0.45, O 0.07 μB. The net spin moment gives μ₀M = 0.12 T.", "The spins come out lying in the plane at right angles to c. Along c they cost 1.19 meV per magnetic atom more, so K = −1.90 MJ/m³, to within about 0.14 from the k-points and their smearing. The order has less symmetry than the crystal, and these directions are for one of its domains.", "Orbital moments within atomic spheres, in second variation, with the spins along c and then along b, and positive where parallel to the atom's spin: Rh 0.014 and 0.103; O 0.001 and 0.003 μB."]}, "run_times": {"this_property": ["r²SCAN single point with force-theorem magnetic anisotropy, 2 runs (18 atoms, 245 k-points, spin-polarised): 98 s and 4.2 min (1,960-point k-mesh for the non-self-consistent bands) on 16 vCPUs (AMD EPYC).", "pymatgen, Ewald sums of magnetic dipoles: 1 s on 4 vCPUs (AMD EPYC).", "Together these used 93 vCPU-minutes."]}}